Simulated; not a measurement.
{"formula": "GdB2C2", "space_group": "P4/mbm", "property": "relaxed structure and formation energy", "method": {"name": "r²SCAN", "program": "dft", "known_error": "On alloys and other crystals with few anions or none in our tests, it missed measured formation enthalpies by 0.05 eV per atom and volumes by 1.5% on average."}, "notes": ["A learned potential took the relaxation's first steps, and DFT finished it. No distortion of lower symmetry was looked for, except any that an order of spins or orbitals brings, so the crystal may be unstable against one.", "The hull is built from a list of measured and predicted phases of these elements, in the same method. Most of those were relaxed by a learned potential and then loosely by DFT, which in a few left the potential's cell as it was.", "The states at the Fermi level are averaged over about 0.1 eV.", "r²SCAN can choose the wrong magnetic order in a metal."], "structure": {"cell": {"a": 5.348, "c": 3.659}, "sites": [["Gd", "2a", 0, 0, 0], ["B", "4h", 0.1369, 0.6369, 0.5], ["C", "4h", 0.3382, 0.8382, 0.5]], "relaxed_in": "r²SCAN", "before_relaxation": {"source": "a calculated one from the Materials Project", "space_group": "P4/mbm", "cell": {"a": 5.348, "c": 3.665}, "sites": [["Gd", "2a", 0, 0, 0], ["B", "4h", 0.1367, 0.6367, 0.5], ["C", "4h", 0.338, 0.838, 0.5]]}}, "values": {"formation_energy_eV_per_atom": -0.514, "energy_above_hull_meV_per_atom": 0, "cohesive_energy_eV_per_atom": 6.84, "band_gap_eV": 0.0, "states_at_fermi_level_per_eV_per_atom": 0.18, "unenhanced_sommerfeld_coefficient_mJ_per_K2_per_mol_of_atoms": 0.41, "density_g_per_cm3": 6.44, "volume_Å3_per_atom": 10.47, "magnetic_order": "antiferromagnetic", "kind_of_order_is_decided_in_this_method": true, "net_moment_μB_per_formula_unit": 0.0, "dimensions_of_bonding": 3, "is_polar": false, "nearest_neighbours_Å": {"B–C": 1.52, "Gd–C": 2.71}, "neighbours": {"Gd": "8 C at 2.71 Å and 8 B at 2.77 Å", "B": "3 C (1 at 1.52 and 2 at 1.60 Å), 1 B at 2.07 Å and 4 Gd at 2.77 Å", "C": "3 B (1 at 1.52 and 2 at 1.60 Å) and 4 Gd at 2.71 Å"}, "shortest_distances_of_other_pairs_Å": {"Gd–Gd": 3.66}, "lowest_mixture_of_other_formulas": [{"formula": "GdB2C", "space_group": "Pbam", "share_of_atoms": 0.8, "formation_energy_eV_per_atom": -0.557, "structure_is_by_analogy": true}, {"formula": "C", "share_of_atoms": 0.2}], "energy_above_that_mixture_meV_per_atom": -68}, "measured": ["The measured magnetic order is antiferromagnetic, on a single crystal, at low temperature (Canfield et al., Physica B, 1995).", "The measured Néel temperature is 47 K, on a single crystal (Canfield et al., Physica B, 1995).", "A real order can be non-collinear, or repeat over a longer distance than any of the few arrangements that are calculated."], "notes_on_the_results": {"notes": ["The formation energy is relative to ferromagnetic hcp Gd, α-rhombohedral B and graphite.", "Learned potentials relaxed some other structures of this formula and put them higher, and DFT didn't calculate them. The nearest is in space group P4_2/mmc, and is estimated to lie about 150 meV per atom higher.", "The relaxed crystal is itself among the listed phases, one from the Materials Project, and the Materials Project or the COD lists a sample in its space group.", "Its electrons could fill whole bands, but these overlap the next by at least 0.84 eV."]}, "run_times": {"relaxation_and_ground_state": ["r²SCAN single point, 8 runs (spin-polarised): from 13 s (10 atoms, 300 k-points, light settings) to 36 s (10 atoms, 882 k-points) on 4 vCPUs, summing to 2.7 min.", "r²SCAN single point, 6 runs (spin-polarised): from 15 s (10 atoms, 980 k-points) to 40 s (20 atoms, 192 k-points, light settings) on 16 vCPUs, summing to 2.4 min.", "r²SCAN relaxation (10 atoms, 350 k-points, spin-polarised, 5 steps): 17 s on 16 vCPUs (AMD EPYC).", "r²SCAN single point with band energies (20 atoms, 490 k-points, bands at 123 k-points, spin-polarised): 31 s on 16 vCPUs (Intel Xeon).", "Together these used 61 vCPU-minutes."]}}